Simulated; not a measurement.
{"molecule": "SiMe2(NHtBu)", "what": "The cross section and rate for the ionisation of (tert-butylamido)dimethylsilicon by electrons, with its polarisability, in the gas", "formula": "C6H16NSi", "ligands": {"Me": "methyl", "NHtBu": "tert-butylamido"}, "about": "Each species is calculated as one molecule in vacuum, in its lowest form found. Molecules are chosen to fill series, and some have never been made.", "series": ["The ions of MMe2(NHtBu), in the gas", "The ions of Si(NHtBu)X2, in the gas", "The ions of SiMe2X, in the gas", "The ions of SiMeₙ(NHtBu), in the gas"], "method": {"structure": "The lowest form found of the neutral, a doublet, from starts that the learned potential OrbMol-v2 proposed. It was relaxed in ωB97X-D3(BJ), in PySCF.", "cross_section": "The binary-encounter-Bethe (BEB) model of Kim and Rudd (Phys. Rev. A 50, 3954), a formula with no fitted constant, on the binding and kinetic energies of Hartree–Fock orbitals from PySCF 2.15.1. Those are in def2-TZVP. The level with the largest share (97%) of the orbital that ωB97X-D3(BJ)'s ion lacks is moved to ωB97M-V's vertical ionisation energy, as is any that lies above that, and the others keep Hartree–Fock's energies, which are often too deep. The rates depend strongly on those levels, so they're rougher than the peak. It's the total over all the ions that a collision gives, but leaves out excitation followed by autoionisation. Orbitals of like energies are listed together. Atoms beyond Ne have that basis uncontracted, and SBKJC core potentials, after Huo and Kim (Chem. Phys. Lett. 319, 576). Ionisation from those cores is left out.", "on_G₀W₀'s_levels": "The same sum, on ωB97X-D3(BJ)'s orbitals in that basis, with their binding energies from PySCF's G₀W₀ (density-fitted, by analytic continuation), and with no level moved. Each estimates a band of the photoelectron spectrum, without spin–orbit coupling, though beyond about 20 eV a real band often breaks up into satellites. Levels that DFT puts deeper than 40 eV only keep DFT's energies, and are marked so. A level's make-up is Löwdin's, in the free atoms' orbitals. Each spin has levels of its own, which only roughly stand for the ion's multiplets.", "dipole_and_polarisability": "ωB97M-V without its VV10 term, in PySCF, with all electrons in x2c-TZVPPall and diffuse functions. The polarisability is the electronic part alone, from the dipole in small static fields."}, "checks_against_measurements": ["On 13 measured peak cross sections of main-group molecules (etchants, CO2 and halides of Si, Ga, Ge and Sn), BEB on Hartree–Fock's levels is off by a mean of 1.54 Å² (20.6%), and it misses the limits that were set beforehand (20% in values, 50% in their differences, and 85% of those with the right sign). Its mean signed error is -9.8%, and its largest is 3.71 Å². Its differences between related molecules are 38% off, and 10 of the 11 that are clearly not zero have the right sign. On those 13, BEB on G₀W₀'s levels is off by 22.7%, and misses the limits too. On 7 more (alcohols, oxides of nitrogen and C2H2), which are too few to judge, the two are off by 12.5% and 20.6%, or 16.1% and 19.5% with a rough value for SiMe4.", "The rates, and the cross sections away from the peak, aren't checked.", "On 240 measured photoelectron bands up to 20 eV, of 50 small closed-shell molecules with no metal (matched in order), G₀W₀ is off by a mean of 0.24 eV (1.6%) and at most 1.0 eV, which passes the limit of 3% that was set beforehand. On 58 measured first bands of closed shells, many with heavy atoms, G₀W₀ is off by a mean of 0.15 eV (1.3%) and at most 0.5 eV, which passes the limit of 3% that was set beforehand. Radicals' aren't checked.", "On 16 measured polarisabilities (of hydrides, halides, three metallocenes and OsO4), ωB97M-V is off by a mean of 0.31 Å³ (3.6%), which passes the limit of 6% that was set beforehand, as do its trends. It had no case like this one, so this counts as unchecked."], "vertical_ionisation_energy_eV": {"ωB97M-V": 6.42, "PBE0-D3(BJ)": 6.53, "r²SCAN-D4": 6.52, "B2GP-PLYP-D3(BJ)": 6.46, "CCSD(T)": 6.5}, "Hartree–Fock_orbitals_[binding_eV,kinetic_eV,electrons]": [[7.7, 24.6, 1, "moved to the ionisation energy"], [10.0, 40.3, 1], [10.8, 37.3, 1], [11.5, 28.6, 1], [11.8, 29.3, 1], [12.3, 36.5, 2], [13.0, 33.7, 3], [13.3, 33.4, 1], [14.0, 29.5, 4], [14.4, 27.2, 3], [14.8, 26.5, 5], [15.1, 24.1, 2], [15.3, 24.1, 2], [15.9, 25.5, 2], [16.5, 26.5, 2], [17.3, 28.3, 2], [17.9, 28.9, 1], [18.3, 27.3, 1], [20.5, 36.7, 2], [25.1, 34.0, 4], [25.5, 32.6, 4], [28.0, 39.7, 2], [32.2, 43.1, 2], [305.2, 435.9, 12], [422.4, 601.8, 2]], "BEB_cross_section_Å²": {"8 eV": 0.363, "10 eV": 0.782, "12 eV": 1.32, "15 eV": 2.95, "20 eV": 7.82, "30 eV": 15.0, "50 eV": 20.8, "70 eV": 22.0, "100 eV": 21.3, "200 eV": 16.7, "500 eV": 9.7, "1000 eV": 5.85}, "its_peak": {"eV": 72, "Å²": 22.0}, "BEB_rate_coefficient_for_Maxwellian_electrons_m³_per_s": {"kT = 2 eV": {"value": 1.1e-15, "with_the_methods'_highest_and_lowest_ionisation_energies": [9.8e-16, 1.1e-15]}, "kT = 3 eV": {"value": 5.7e-15, "with_the_methods'_highest_and_lowest_ionisation_energies": [5.4e-15, 5.7e-15]}, "kT = 5 eV": {"value": 3.1e-14, "with_the_methods'_highest_and_lowest_ionisation_energies": [3e-14, 3.1e-14]}, "kT = 10 eV": {"value": 1.5e-13, "with_the_methods'_highest_and_lowest_ionisation_energies": [1.5e-13, 1.5e-13]}}, "on_G₀W₀'s_levels": {"G₀W₀_levels_[binding_eV,kinetic_eV,electrons,make-up]": [[6.9, 25.2, 1, "47% Si 3p"], [9.0, 40.4, 1, "67% N 2p"], [9.7, 38.3, 1, "55% N 2p, 20% C 2p"], [10.8, 29.2, 1, "67% C 2p"], [11.0, 29.7, 1, "67% C 2p"], [11.4, 37.4, 2, "60% C 2p"], [12.2, 34.3, 3, "61% C 2p, 25% H 1s"], [12.4, 34.3, 1, "54% C 2p, 24% H 1s"], [13.2, 30.3, 4, "53% C 2p, 39% H 1s"], [13.6, 28.0, 3, "57% C 2p, 36% H 1s"], [13.9, 27.2, 5, "58% C 2p, 34% H 1s"], [14.3, 24.2, 3, "58% C 2p, 33% H 1s"], [14.5, 24.6, 1, "57% C 2p, 30% H 1s"], [14.8, 26.0, 2, "62% C 2p, 25% H 1s"], [15.3, 27.0, 2, "64% C 2p, 24% H 1s"], [16.0, 28.9, 2, "58% C 2p, 21% H 1s"], [16.5, 28.4, 2, "39% N 2p, 26% C 2p"], [18.5, 37.6, 2, "24% H 1s, 24% C 2p"], [21.9, 34.3, 2, "52% C 2s, 38% H 1s"], [22.3, 35.2, 4, "48% C 2s, 33% H 1s"], [22.6, 31.5, 2, "48% C 2s, 34% H 1s"], [24.2, 40.4, 2, "36% C 2s, 21% H 1s"], [27.4, 43.5, 2, "36% N 2s, 32% C 2s"], [279.3, 435.5, 12, "99% C 1s", "DFT's"], [391.4, 601.3, 2, "100% N 1s", "DFT's"]], "BEB_cross_section_Å²": {"8 eV": 0.218, "10 eV": 0.678, "12 eV": 1.43, "15 eV": 3.85, "20 eV": 9.55, "30 eV": 17.5, "50 eV": 23.6, "70 eV": 24.7, "100 eV": 23.7, "200 eV": 18.4, "500 eV": 10.6, "1000 eV": 6.38}, "its_peak": {"eV": 70, "Å²": 24.7}, "BEB_rate_coefficient_for_Maxwellian_electrons_m³_per_s": {"kT = 2 eV": 1e-15, "kT = 3 eV": 6.3e-15, "kT = 5 eV": 3.6e-14, "kT = 10 eV": 1.8e-13}, "agreement": "Its first level, at 6.86 eV, is 7% above ωB97M-V's vertical ionisation energy. Its peak is 12% above that on Hartree–Fock's levels, and its rate at kT = 3 eV is 11% above theirs."}, "in_ωB97M-V": {"dipole_moment_D": 0.97, "mean_polarisability_Å³": 17.7}, "atoms_in_ωB97X-D3(BJ)_Å": "Si 0.000 0.000 0.000; C 0.643 1.382 -1.103; H 1.194 0.969 -1.962; H -0.195 1.984 -1.496; H 1.326 2.055 -0.560; C -1.125 -1.112 -1.026; H -2.024 -0.551 -1.333; H -1.446 -2.017 -0.492; H -0.587 -1.428 -1.934; C -0.213 0.252 3.596; C -1.337 0.264 2.548; C -2.496 1.145 3.036; C -1.839 -1.163 2.316; N -0.843 0.815 1.279; H -0.567 -0.143 4.563; H 0.169 1.273 3.765; H 0.626 -0.371 3.247; H -2.157 2.184 3.187; H -2.896 0.778 3.995; H -3.309 1.155 2.295; H -2.234 -1.585 3.253; H -1.021 -1.817 1.972; H -2.640 -1.178 1.562; H -0.566 1.783 1.389", "run_times": ["ωB97X-D3(BJ) relaxations of a neutral species, with its vibrations, and its single points in four functionals and with spin–orbit coupling, and its ions at that structure, its Hartree–Fock orbitals and its dipole in small fields, in PySCF (24 atoms): 2,386 s on 8 vCPUs (Intel Xeon).", "ωB97X-D3(BJ) single points of a neutral and its cation, with the neutral's Hartree–Fock orbitals and G0W0 levels, in PySCF (24 atoms): 188 s on 8 vCPUs (AMD EPYC)."]}